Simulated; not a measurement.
{"series": "A free film of a compound in the phase tetragonal (P4₂/nmc) with (101) faces, 6 layers of cations thick, at its crystal's own lattice, bare, doped with 1 × (1 Al for the host's cation and 1 F for O) in the cell", "what_changes": "the compound", "about": "These values are gathered from the members' own records, and the series may have further members that aren't given here. A pair of members is compared in the methods that have both. The methods disagree on it if two put it in opposite orders, each by more than any stated margin, and it's otherwise too close to tell if one is within that margin. Signs are counted likewise. A percentage is null where the mean size is within the margin. Agreement between methods doesn't show that they're right.", "quantities": [{"quantity": "the segregation energy from the middle to the top layer, in eV for each atom of the first-named dopant", "methods_and_checks": ["Single points, in VASP unless another code is named, on r²SCAN+rVV10 structures that the learned potential PET-MAD searched, at 0 K with static nuclei. One-shot HSE06 is HSE06's energy and levels on r²SCAN+rVV10's orbitals, without self-consistency. Each member is in the lowest form that was found to keep its phase and its dopants' depth, and their sites in those needn't be alike. r²SCAN+rVV10's segregation energies, against 4 estimated from annealed surfaces (Y in ZrO2 and Al2O3, Ca in MgO and Mg in Al2O3): 143% off on average (our mark is 50%), and 3 are too large in size; 4 of 4 have the right sign. This missed our marks. Their trends across dopants, and the solution energies, are unchecked. A search with twice the effort, from another seed, found a lower form, by over 0.05 eV a cell, in 3 of 35 of the dopants' depths that keep their phase. The largest gain was 1.05 eV a cell, or 70% of their mean solution energy."], "members": [{"member": "HfO2", "note": "Its record lists doubts. With the dopants in the middle, the bonds of a face's layer change by 0.30 Å, though the film passes our mark, so the values that count from it include that rearrangement.", "r²SCAN+rVV10": -1.035, "r²SCAN": -1.042, "PBEsol": -0.995, "LDA": -0.957, "one-shot HSE06": -1.157}, {"member": "ZrO2", "r²SCAN+rVV10": -1.018, "r²SCAN": -0.996, "PBEsol": -0.963, "LDA": -0.962, "one-shot HSE06": -1.067}], "agreement": {"margin": 0.03, "all methods": {"on_each_member's_sign": {"agree": 2, "disagree": 0}, "on_each_pair's_order": {"agree": 0, "disagree": 0, "too_close_to_tell": 1}}, "r²SCAN against r²SCAN+rVV10": {"on_each_member's_sign": {"agree": 2, "disagree": 0}, "on_each_pair's_order": {"agree": 0, "disagree": 0, "too_close_to_tell": 1}, "mean_difference": 0.0075, "mean_absolute_difference_as_percent_of_the_mean_size": 1.4, "mean_absolute_difference_in_changes_between_members_as_percent_of_their_mean_size": null}, "PBEsol against r²SCAN+rVV10": {"on_each_member's_sign": {"agree": 2, "disagree": 0}, "on_each_pair's_order": {"agree": 0, "disagree": 0, "too_close_to_tell": 1}, "mean_difference": 0.0475, "mean_absolute_difference_as_percent_of_the_mean_size": 4.6, "mean_absolute_difference_in_changes_between_members_as_percent_of_their_mean_size": null}, "LDA against r²SCAN+rVV10": {"on_each_member's_sign": {"agree": 2, "disagree": 0}, "on_each_pair's_order": {"agree": 0, "disagree": 0, "too_close_to_tell": 1}, "mean_difference": 0.067, "mean_absolute_difference_as_percent_of_the_mean_size": 6.5, "mean_absolute_difference_in_changes_between_members_as_percent_of_their_mean_size": null}, "one-shot HSE06 against r²SCAN+rVV10": {"on_each_member's_sign": {"agree": 2, "disagree": 0}, "on_each_pair's_order": {"agree": 0, "disagree": 0, "too_close_to_tell": 1}, "mean_difference": -0.0855, "mean_absolute_difference_as_percent_of_the_mean_size": 8.3, "mean_absolute_difference_in_changes_between_members_as_percent_of_their_mean_size": null}}}, {"quantity": "the segregation energy from the middle to the second layer, in eV for each atom of the first-named dopant", "methods_and_checks": ["Single points, in VASP unless another code is named, on r²SCAN+rVV10 structures that the learned potential PET-MAD searched, at 0 K with static nuclei. One-shot HSE06 is HSE06's energy and levels on r²SCAN+rVV10's orbitals, without self-consistency. Each member is in the lowest form that was found to keep its phase and its dopants' depth, and their sites in those needn't be alike. r²SCAN+rVV10's segregation energies, against 4 estimated from annealed surfaces (Y in ZrO2 and Al2O3, Ca in MgO and Mg in Al2O3): 143% off on average (our mark is 50%), and 3 are too large in size; 4 of 4 have the right sign. This missed our marks. Their trends across dopants, and the solution energies, are unchecked. A search with twice the effort, from another seed, found a lower form, by over 0.05 eV a cell, in 3 of 35 of the dopants' depths that keep their phase. The largest gain was 1.05 eV a cell, or 70% of their mean solution energy."], "members": [{"member": "HfO2", "note": "Its record lists doubts. With the dopants in the middle, the bonds of a face's layer change by 0.30 Å, though the film passes our mark, so the values that count from it include that rearrangement.", "r²SCAN+rVV10": -0.241, "r²SCAN": -0.366, "PBEsol": -0.238, "LDA": -0.018, "one-shot HSE06": -0.503}, {"member": "ZrO2", "r²SCAN+rVV10": -0.258, "r²SCAN": -0.273, "PBEsol": -0.233, "LDA": -0.168, "one-shot HSE06": -0.299}], "agreement": {"margin": 0.03, "all methods": {"on_each_member's_sign": {"agree": 1, "disagree": 0, "too_close_to_tell": 1}, "on_each_pair's_order": {"agree": 0, "disagree": 1}}, "r²SCAN against r²SCAN+rVV10": {"on_each_member's_sign": {"agree": 2, "disagree": 0}, "on_each_pair's_order": {"agree": 0, "disagree": 0, "too_close_to_tell": 1}, "mean_difference": -0.07, "mean_absolute_difference_as_percent_of_the_mean_size": 28.1, "mean_absolute_difference_in_changes_between_members_as_percent_of_their_mean_size": null}, "PBEsol against r²SCAN+rVV10": {"on_each_member's_sign": {"agree": 2, "disagree": 0}, "on_each_pair's_order": {"agree": 0, "disagree": 0, "too_close_to_tell": 1}, "mean_difference": 0.014, "mean_absolute_difference_as_percent_of_the_mean_size": 5.6, "mean_absolute_difference_in_changes_between_members_as_percent_of_their_mean_size": null}, "LDA against r²SCAN+rVV10": {"on_each_member's_sign": {"agree": 1, "disagree": 0, "too_close_to_tell": 1}, "on_each_pair's_order": {"agree": 0, "disagree": 0, "too_close_to_tell": 1}, "mean_difference": 0.157, "mean_absolute_difference_as_percent_of_the_mean_size": 62.7, "mean_absolute_difference_in_changes_between_members_as_percent_of_their_mean_size": null}, "one-shot HSE06 against r²SCAN+rVV10": {"on_each_member's_sign": {"agree": 2, "disagree": 0}, "on_each_pair's_order": {"agree": 0, "disagree": 0, "too_close_to_tell": 1}, "mean_difference": -0.151, "mean_absolute_difference_as_percent_of_the_mean_size": 60.7, "mean_absolute_difference_in_changes_between_members_as_percent_of_their_mean_size": null}}}, {"quantity": "the segregation energy from the second to the top layer, in eV for each atom of the first-named dopant", "methods_and_checks": ["Single points, in VASP unless another code is named, on r²SCAN+rVV10 structures that the learned potential PET-MAD searched, at 0 K with static nuclei. One-shot HSE06 is HSE06's energy and levels on r²SCAN+rVV10's orbitals, without self-consistency. Each member is in the lowest form that was found to keep its phase and its dopants' depth, and their sites in those needn't be alike. r²SCAN+rVV10's segregation energies, against 4 estimated from annealed surfaces (Y in ZrO2 and Al2O3, Ca in MgO and Mg in Al2O3): 143% off on average (our mark is 50%), and 3 are too large in size; 4 of 4 have the right sign. This missed our marks. Their trends across dopants, and the solution energies, are unchecked. A search with twice the effort, from another seed, found a lower form, by over 0.05 eV a cell, in 3 of 35 of the dopants' depths that keep their phase. The largest gain was 1.05 eV a cell, or 70% of their mean solution energy."], "members": [{"member": "HfO2", "note": "Its record lists doubts. With the dopants in the middle, the bonds of a face's layer change by 0.30 Å, though the film passes our mark, so the values that count from it include that rearrangement.", "r²SCAN+rVV10": -0.794, "r²SCAN": -0.677, "PBEsol": -0.757, "LDA": -0.939, "one-shot HSE06": -0.655}, {"member": "ZrO2", "r²SCAN+rVV10": -0.76, "r²SCAN": -0.723, "PBEsol": -0.729, "LDA": -0.794, "one-shot HSE06": -0.768}], "agreement": {"margin": 0.03, "all methods": {"on_each_member's_sign": {"agree": 2, "disagree": 0}, "on_each_pair's_order": {"agree": 0, "disagree": 1}}, "r²SCAN against r²SCAN+rVV10": {"on_each_member's_sign": {"agree": 2, "disagree": 0}, "on_each_pair's_order": {"agree": 0, "disagree": 1}, "mean_difference": 0.077, "mean_absolute_difference_as_percent_of_the_mean_size": 9.9, "mean_absolute_difference_in_changes_between_members_as_percent_of_their_mean_size": 235.3}, "PBEsol against r²SCAN+rVV10": {"on_each_member's_sign": {"agree": 2, "disagree": 0}, "on_each_pair's_order": {"agree": 0, "disagree": 0, "too_close_to_tell": 1}, "mean_difference": 0.034, "mean_absolute_difference_as_percent_of_the_mean_size": 4.4, "mean_absolute_difference_in_changes_between_members_as_percent_of_their_mean_size": 17.6}, "LDA against r²SCAN+rVV10": {"on_each_member's_sign": {"agree": 2, "disagree": 0}, "on_each_pair's_order": {"agree": 1, "disagree": 0}, "mean_difference": -0.0895, "mean_absolute_difference_as_percent_of_the_mean_size": 11.5, "mean_absolute_difference_in_changes_between_members_as_percent_of_their_mean_size": 326.5}, "one-shot HSE06 against r²SCAN+rVV10": {"on_each_member's_sign": {"agree": 2, "disagree": 0}, "on_each_pair's_order": {"agree": 0, "disagree": 1}, "mean_difference": 0.0655, "mean_absolute_difference_as_percent_of_the_mean_size": 9.5, "mean_absolute_difference_in_changes_between_members_as_percent_of_their_mean_size": 432.4}}}, {"quantity": "the solution energy in the middle, against the dopants' and the host's own compounds and free HF and H2O at 0 K, in eV for each atom of the first-named dopant", "methods_and_checks": ["Single points, in VASP unless another code is named, on r²SCAN+rVV10 structures that the learned potential PET-MAD searched, at 0 K with static nuclei. One-shot HSE06 is HSE06's energy and levels on r²SCAN+rVV10's orbitals, without self-consistency. Each member is in the lowest form that was found to keep its phase and its dopants' depth, and their sites in those needn't be alike. r²SCAN+rVV10's segregation energies, against 4 estimated from annealed surfaces (Y in ZrO2 and Al2O3, Ca in MgO and Mg in Al2O3): 143% off on average (our mark is 50%), and 3 are too large in size; 4 of 4 have the right sign. This missed our marks. Their trends across dopants, and the solution energies, are unchecked. A search with twice the effort, from another seed, found a lower form, by over 0.05 eV a cell, in 3 of 35 of the dopants' depths that keep their phase. The largest gain was 1.05 eV a cell, or 70% of their mean solution energy."], "members": [{"member": "HfO2", "note": "Its record lists doubts. With the dopants in the middle, the bonds of a face's layer change by 0.30 Å, though the film passes our mark, so the values that count from it include that rearrangement.", "r²SCAN+rVV10": 0.085, "r²SCAN": 0.045, "PBEsol": 0.168, "LDA": 0.128, "one-shot HSE06": 0.201}, {"member": "ZrO2", "r²SCAN+rVV10": 0.21, "r²SCAN": 0.14, "PBEsol": 0.234, "LDA": 0.27, "one-shot HSE06": 0.227}], "agreement": {"margin": 0.03, "all methods": {"on_each_member's_sign": {"agree": 2, "disagree": 0}, "on_each_pair's_order": {"agree": 0, "disagree": 0, "too_close_to_tell": 1}}, "r²SCAN against r²SCAN+rVV10": {"on_each_member's_sign": {"agree": 2, "disagree": 0}, "on_each_pair's_order": {"agree": 1, "disagree": 0}, "mean_difference": -0.055, "mean_absolute_difference_as_percent_of_the_mean_size": 37.3, "mean_absolute_difference_in_changes_between_members_as_percent_of_their_mean_size": 24.0}, "PBEsol against r²SCAN+rVV10": {"on_each_member's_sign": {"agree": 2, "disagree": 0}, "on_each_pair's_order": {"agree": 1, "disagree": 0}, "mean_difference": 0.0535, "mean_absolute_difference_as_percent_of_the_mean_size": 36.3, "mean_absolute_difference_in_changes_between_members_as_percent_of_their_mean_size": 47.2}, "LDA against r²SCAN+rVV10": {"on_each_member's_sign": {"agree": 2, "disagree": 0}, "on_each_pair's_order": {"agree": 1, "disagree": 0}, "mean_difference": 0.0515, "mean_absolute_difference_as_percent_of_the_mean_size": 34.9, "mean_absolute_difference_in_changes_between_members_as_percent_of_their_mean_size": 13.6}, "one-shot HSE06 against r²SCAN+rVV10": {"on_each_member's_sign": {"agree": 2, "disagree": 0}, "on_each_pair's_order": {"agree": 0, "disagree": 0, "too_close_to_tell": 1}, "mean_difference": 0.0665, "mean_absolute_difference_as_percent_of_the_mean_size": 45.1, "mean_absolute_difference_in_changes_between_members_as_percent_of_their_mean_size": 79.2}}}, {"quantity": "the solution energy in the top layer, against the dopants' and the host's own compounds and free HF and H2O at 0 K, in eV for each atom of the first-named dopant", "methods_and_checks": ["Single points, in VASP unless another code is named, on r²SCAN+rVV10 structures that the learned potential PET-MAD searched, at 0 K with static nuclei. One-shot HSE06 is HSE06's energy and levels on r²SCAN+rVV10's orbitals, without self-consistency. Each member is in the lowest form that was found to keep its phase and its dopants' depth, and their sites in those needn't be alike. r²SCAN+rVV10's segregation energies, against 4 estimated from annealed surfaces (Y in ZrO2 and Al2O3, Ca in MgO and Mg in Al2O3): 143% off on average (our mark is 50%), and 3 are too large in size; 4 of 4 have the right sign. This missed our marks. Their trends across dopants, and the solution energies, are unchecked. A search with twice the effort, from another seed, found a lower form, by over 0.05 eV a cell, in 3 of 35 of the dopants' depths that keep their phase. The largest gain was 1.05 eV a cell, or 70% of their mean solution energy."], "members": [{"member": "HfO2", "note": "Its record lists doubts. With the dopants in the middle, the bonds of a face's layer change by 0.30 Å, though the film passes our mark, so the values that count from it include that rearrangement.", "r²SCAN+rVV10": -0.95, "r²SCAN": -0.997, "PBEsol": -0.827, "LDA": -0.829, "one-shot HSE06": -0.956}, {"member": "ZrO2", "r²SCAN+rVV10": -0.808, "r²SCAN": -0.856, "PBEsol": -0.728, "LDA": -0.692, "one-shot HSE06": -0.84}], "agreement": {"margin": 0.03, "all methods": {"on_each_member's_sign": {"agree": 2, "disagree": 0}, "on_each_pair's_order": {"agree": 1, "disagree": 0}}, "r²SCAN against r²SCAN+rVV10": {"on_each_member's_sign": {"agree": 2, "disagree": 0}, "on_each_pair's_order": {"agree": 1, "disagree": 0}, "mean_difference": -0.0475, "mean_absolute_difference_as_percent_of_the_mean_size": 5.4, "mean_absolute_difference_in_changes_between_members_as_percent_of_their_mean_size": 0.7}, "PBEsol against r²SCAN+rVV10": {"on_each_member's_sign": {"agree": 2, "disagree": 0}, "on_each_pair's_order": {"agree": 1, "disagree": 0}, "mean_difference": 0.102, "mean_absolute_difference_as_percent_of_the_mean_size": 11.5, "mean_absolute_difference_in_changes_between_members_as_percent_of_their_mean_size": 30.3}, "LDA against r²SCAN+rVV10": {"on_each_member's_sign": {"agree": 2, "disagree": 0}, "on_each_pair's_order": {"agree": 1, "disagree": 0}, "mean_difference": 0.119, "mean_absolute_difference_as_percent_of_the_mean_size": 13.5, "mean_absolute_difference_in_changes_between_members_as_percent_of_their_mean_size": 3.5}, "one-shot HSE06 against r²SCAN+rVV10": {"on_each_member's_sign": {"agree": 2, "disagree": 0}, "on_each_pair's_order": {"agree": 1, "disagree": 0}, "mean_difference": -0.019, "mean_absolute_difference_as_percent_of_the_mean_size": 2.2, "mean_absolute_difference_in_changes_between_members_as_percent_of_their_mean_size": 18.3}}}, {"quantity": "the change in the top's vacuum level over the bottom's, with the dopants in the top layer, in eV", "methods_and_checks": ["Single points, in VASP unless another code is named, on r²SCAN+rVV10 structures that the learned potential PET-MAD searched, at 0 K with static nuclei. One-shot HSE06 is HSE06's energy and levels on r²SCAN+rVV10's orbitals, without self-consistency. Each member is in the lowest form that was found to keep its phase and its dopants' depth, and their sites in those needn't be alike. It hasn't been checked against measurements. A search with twice the effort, from another seed, found a lower form, by over 0.05 eV a cell, in 3 of 35 of the dopants' depths that keep their phase. The largest gain was 1.05 eV a cell, or 70% of their mean solution energy. A doped film often has several nearly tied forms, and which is lowest can change the vacuum's step by 1 eV, or as much as its whole size."], "members": [{"member": "HfO2", "note": "Its record lists doubts. With the dopants in the middle, the bonds of a face's layer change by 0.30 Å, though the film passes our mark, so the values that count from it include that rearrangement.", "r²SCAN+rVV10": 0.11, "r²SCAN": 0.11, "PBEsol": 0.1, "LDA": 0.09}, {"member": "ZrO2", "r²SCAN+rVV10": 0.11, "r²SCAN": 0.11, "PBEsol": 0.1, "LDA": 0.1}], "agreement": {"margin": 0.05, "all methods": {"on_each_member's_sign": {"agree": 2, "disagree": 0}, "on_each_pair's_order": {"agree": 0, "disagree": 0, "too_close_to_tell": 1}}, "r²SCAN against r²SCAN+rVV10": {"on_each_member's_sign": {"agree": 2, "disagree": 0}, "on_each_pair's_order": {"agree": 0, "disagree": 0, "too_close_to_tell": 1}, "mean_difference": 0.0, "mean_absolute_difference_as_percent_of_the_mean_size": 0.0, "mean_absolute_difference_in_changes_between_members_as_percent_of_their_mean_size": null}, "PBEsol against r²SCAN+rVV10": {"on_each_member's_sign": {"agree": 2, "disagree": 0}, "on_each_pair's_order": {"agree": 0, "disagree": 0, "too_close_to_tell": 1}, "mean_difference": -0.01, "mean_absolute_difference_as_percent_of_the_mean_size": 9.1, "mean_absolute_difference_in_changes_between_members_as_percent_of_their_mean_size": null}, "LDA against r²SCAN+rVV10": {"on_each_member's_sign": {"agree": 2, "disagree": 0}, "on_each_pair's_order": {"agree": 0, "disagree": 0, "too_close_to_tell": 1}, "mean_difference": -0.015, "mean_absolute_difference_as_percent_of_the_mean_size": 13.6, "mean_absolute_difference_in_changes_between_members_as_percent_of_their_mean_size": null}}}]}